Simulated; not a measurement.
{"formula": "FeCo2Pt", "space_group": "I4/mmm", "property": "optical response and colour of a metal", "method": {"name": "r²SCAN", "program": "dft", "known_error": "In our tests on 21 metals, its reflectance near 633 nm missed the measured one by 4 percentage points in the median, but by 19 to 28 in copper, TiN and AuAl₂, and in an earlier test by 38 in VN."}, "notes": ["The spectrum is that of independent particles, without local fields or spin–orbit coupling. The free electrons' damping isn't calculated, but taken as 0.1 eV. The transitions between bands are smeared by 0.1 eV, and their lifetimes, which would smooth peaks and dips, are left out.", "A reflectance is a flat surface's at normal incidence, and the colour is that of its mirror reflection in daylight. They and ε are means over polarisations. The film is free-standing and has that mean ε, and the sunlight is AM1.5G. The sphere is far smaller than the wavelength, and a value for a range is a mean over photon energy.", "These are the figures of the magnetic order that is given, and can change much with that order. The plasma energy and colour can be far off if the moments are false.", "The lowest plasmon is taken as the first energy at which ε₁ rises through zero with an ε₂ under 2, or under 5 if that zero is sharp.", "The remaining notes are on the crystal's structure and ground state.", "r²SCAN puts the magnetic metals Cr, Fe and Co too low in energy beside many of their compounds, so one that has been made can seem unstable, most of all where that element is among its competing phases.", "r²SCAN can give a metal moments that are too large, or that the real one lacks, and can choose the wrong order."], "values": {"unscreened_plasma_energy_of_free_electrons_eV": 6.31, "least_unscreened_plasma_energy_over_polarisations_eV": 6.09, "polarisation_of_plasmon_and_onset": "none, as they are those of the mean ε", "lowest_plasmon_eV": null, "interband_onset_eV": null, "reflectance_percent": {"450 nm": 61, "550 nm": 64, "633 nm": 66, "650 nm": 66}, "permittivity_at_633_nm": {"ε1": -10, "ε2": 28}, "interband_ε2": {"0.5 eV": 68, "0.75 eV": 44, "1 eV": 32, "1.25 eV": 31, "1.5 eV": 32, "2 eV": 26, "3 eV": 15, "5 eV": 6.0}, "plasmonic_quality_−ε1/ε2_at_633_nm": 0.37, "colour_CIELAB": {"L*": 84, "a*": 1, "b*": 3, "C*": 3}, "sunlight_absorbed_by_an_opaque_piece_percent": 32, "daylight_through_a_10_nm_film_percent": 18, "width_of_hyperbolic_range_eV": 0.0, "absorption_of_a_small_sphere_in_water_um2_per_um3": {"400 to 700 nm": 13, "700 to 1350 nm": 3.9}, "mean_interband_ε2_from_800_to_2500_nm": 38}, "structure": {"cell": {"a": 3.668, "c": 7.387}, "sites": [["Fe", "2a", 0, 0, 0], ["Co", "4d", 0, 0.5, 0.25], ["Pt", "2b", 0, 0, 0.5]], "relaxed_in": "r²SCAN", "starting_structure": "a calculated one from the Alexandria database"}, "ground_state": {"method": "r²SCAN", "program": "dft", "energy_above_hull_meV_per_atom": 99, "magnetic_order": "ferromagnetic"}, "notes_on_the_results": {"notes": ["The free electrons' plasma energy is 6.31 eV (6.1 across c and 6.7 along c). The mean ε₁ first rises through zero at 7.85 eV, but with an ε₂ of 3.4 that is too damped to count as a plasmon. With such a loss a zero counts only if its width is under a fifth of its energy, and this one's width is 5.13 eV. The mean ε has no plasmon up to 24 eV.", "The mean ε₂ of the transitions between bands is already over 1 at 0.3 eV, the lowest energy that is looked at, so no onset is given.", "At 633 nm, depending on the polarisation, it reflects 68% across c and 62% along c, a contrast of 6 points.", "The absorption of a small sphere of it in water has no strong, clear peak between 0.5 and 5 eV, but rises to 87 μm² per μm³ by 5 eV. The sphere's plasmon needs ε₁ near −3.5 and a small ε₂.", "From 7.72 eV to 8 eV, the highest that is looked at, ε₁ is negative for one polarisation and positive for another. But to count as hyperbolic it has to be larger in size than ε₂ in both, and no such range is 0.05 eV wide. Within that stretch it comes nearest at 7.81 eV, where ε is −0.14 + 3.5i across c and 0.13 + 3.0i along c."]}, "run_times": {"this_property": ["r²SCAN single point with independent-particle optics (4 atoms, 4,500 k-points, 2,250-point k-mesh for the optics, 76 bands, k·p interpolation between the k-points, spin-polarised): 3.3 min on 4 vCPUs (Intel Xeon)."]}}